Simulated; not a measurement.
{"formula": "OsTe2", "space_group": "Pa-3", "property": "shifts of the vibrations at Γ with pressure", "method": {"name": "harmonic modes at Γ, from force constants by perturbation theory in r²SCAN, in cells with 2% less and more volume, with the shape and atoms relaxed", "program": "The DFT code, with our own scripts for the modes and their slopes", "known_error": "In our only test on a metal, Sb, the slope was nearly twice the measured one, while in 14 insulators without moments, half of 62 measured slopes, all under 10 cm⁻¹ per GPa, were met within 0.4."}, "notes": ["A Grüneisen parameter is −d ln ν/d ln V, and a slope is that times the frequency over the bulk modulus, both at zero pressure and 0 K.", "In our tests, two codes' Grüneisen parameters differed by up to 0.15 for lines above 170 cm⁻¹, and mostly by up to 0.4 for those from 90 to 150, and none under 90 was compared. For a line near 90 cm⁻¹ that pressure softens fast, they were −5.9 and −4.4.", "In our tests on 20 non-magnetic metals in r²SCAN, 1.5 times the k-points along each axis changed the highest line's Grüneisen parameter by 3% or less in 18, and by 10 and 14% in the other two.", "The k-points can move a metal's low modes far: in our tests a denser mesh raised one by half in one metal, and made a large imaginary one real in another.", "The values leave out spin–orbit coupling.", "The remaining notes are on the crystal's structure and ground state.", "A real form can lie above another if it is made at high pressure or temperature. DFT can also misrank two forms, as r²SCAN puts rutile above anatase, and hcp Co above bcc."], "caution": "Some of these results are doubtful; see the notes after them.", "structure": {"cell": {"a": 6.441}, "sites": [["Os", "4a", 0, 0, 0], ["Te", "8c", 0.3729, 0.3729, 0.3729]], "relaxed_in": "r²SCAN", "starting_structure": "a measured one from the Crystallography Open Database"}, "values": {"highest_mode_slope_cm-1_per_GPa": 2.2, "highest_mode_gruneisen_parameter": 1.5, "least_gruneisen_parameter_of_modes_from_50_cm-1": 0.8, "modes": [{"frequency_cm-1": 102, "symmetry": "Au", "allowed_in": "neither Raman nor infrared", "gruneisen_parameter": 1.0, "slope_cm-1_per_GPa": 0.8, "kinetic_energy_and_motion": "Te 55%, Os 45%"}, {"frequency_cm-1": 104, "symmetry": "Tu", "allowed_in": "infrared", "gruneisen_parameter": 0.8, "slope_cm-1_per_GPa": 0.6, "kinetic_energy_and_motion": "Te 56%, Os 44%"}, {"frequency_cm-1": 121, "symmetry": "Eu", "allowed_in": "neither Raman nor infrared", "gruneisen_parameter": 0.9, "slope_cm-1_per_GPa": 0.8, "kinetic_energy_and_motion": "Os 64%, Te 36%"}, {"frequency_cm-1": 143, "symmetry": "Tu", "allowed_in": "infrared", "gruneisen_parameter": 2.1, "slope_cm-1_per_GPa": 2.2, "kinetic_energy_and_motion": "Os 69%, Te 31%"}, {"frequency_cm-1": 153, "symmetry": "Au", "allowed_in": "neither Raman nor infrared", "gruneisen_parameter": 1.4, "slope_cm-1_per_GPa": 1.6, "kinetic_energy_and_motion": "Os 55%, Te 45%"}, {"frequency_cm-1": 161, "symmetry": "Eg", "allowed_in": "Raman", "gruneisen_parameter": 1.8, "slope_cm-1_per_GPa": 2.0, "kinetic_energy_and_motion": "Te 100%; stretches Os–Te"}, {"frequency_cm-1": 165, "symmetry": "Tu", "allowed_in": "infrared", "gruneisen_parameter": 1.0, "slope_cm-1_per_GPa": 1.2, "kinetic_energy_and_motion": "Os 70%, Te 30%"}, {"frequency_cm-1": 166, "symmetry": "Tg", "allowed_in": "Raman", "gruneisen_parameter": 1.7, "slope_cm-1_per_GPa": 2.0, "kinetic_energy_and_motion": "Te 100%"}, {"frequency_cm-1": 174, "symmetry": "Ag", "allowed_in": "Raman", "gruneisen_parameter": 1.42, "slope_cm-1_per_GPa": 1.8, "kinetic_energy_and_motion": "Te 100%; stretches Te–Te"}, {"frequency_cm-1": 187, "symmetry": "Tu", "allowed_in": "infrared", "gruneisen_parameter": 2.41, "slope_cm-1_per_GPa": 3.2, "kinetic_energy_and_motion": "Te 76%, Os 24%; stretches Os–Te"}, {"frequency_cm-1": 188, "symmetry": "Tg", "allowed_in": "Raman", "gruneisen_parameter": 1.53, "slope_cm-1_per_GPa": 2.1, "kinetic_energy_and_motion": "Te 100%"}, {"frequency_cm-1": 194, "symmetry": "Eu", "allowed_in": "neither Raman nor infrared", "gruneisen_parameter": 2.41, "slope_cm-1_per_GPa": 3.4, "kinetic_energy_and_motion": "Te 64%, Os 36%; stretches Os–Te"}, {"frequency_cm-1": 203, "symmetry": "Tu", "allowed_in": "infrared", "gruneisen_parameter": 1.95, "slope_cm-1_per_GPa": 2.8, "kinetic_energy_and_motion": "Te 50%, Os 50%; stretches Os–Te"}, {"frequency_cm-1": 207, "symmetry": "Tg", "allowed_in": "Raman", "gruneisen_parameter": 1.5, "slope_cm-1_per_GPa": 2.2, "kinetic_energy_and_motion": "Te 100%"}], "bulk_modulus_GPa": 139}, "ground_state": {"method": "r²SCAN", "program": "dft", "energy_above_hull_meV_per_atom": 15, "magnetic_order": "none"}, "notes_on_the_results": {"notes": ["If it's really a metal, free electrons largely hide the infrared lines.", "A separate calculation of its harmonic spectrum, by frozen waves, found no imaginary mode at its own wavevectors.", "The remaining notes are on the crystal's structure and ground state.", "The crystal lies 15 meV per atom above another structure of this formula, one built by analogy with a form of RuTe₂, in space group Pnnm.", "The ground state's bands, in r²SCAN, touch or overlap only slightly, and that functional can close a real gap.", "Spin–orbit coupling takes the ground state's density of states at the Fermi level from 0.02 to 0.32 per eV per atom."]}, "run_times": {"this_property": ["r²SCAN relaxation in a fixed cell, 3 runs (12 atoms, 432 k-points): from 8 s to 15 s (both of those: 3 steps) on 16 vCPUs, summing to 36 s.", "r²SCAN DFPT Γ-point phonons with their ground state, 3 runs (12 atoms, 432 k-points): 11 to 12 min each on 16 vCPUs (Intel Xeon), summing to 34 min.", "Together these used 9.2 vCPU-hours."]}}